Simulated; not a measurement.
{"formula": "KCoMoCl6", "space_group": "C2", "property": "refractive index and optical absorption", "method": {"name": "r²SCAN+U+rVV10 by independent particles, moved to HSE06's gap, without excitons, local fields, phonons or spin–orbit coupling", "program": "dft", "known_error": "We have no test on magnets, and in our tests on 54 other crystals with direct gaps over 1.2 eV, it missed the refractive index measured below the gap by 3% on average."}, "notes": ["In a magnet one shift for all transitions is crude, and those within an ion's own shell, which colour many such crystals, are missing.", "The onsets share the error of HSE06's gap. In our tests on 44 magnetic insulators of 3d metals, HSE06 missed the measured gap, mostly an edge of absorption, by 0.7 eV on average, and was usually too wide.", "Coordinates of k are in the reciprocal axes of the conventional cell.", "The remaining notes are on the crystal's structure and ground state.", "The crystal's structure is within 0.1 Å of space group P312.", "r²SCAN+U+rVV10 can choose the wrong magnetic order, or give one to a crystal that really has none.", "With a U, an order of the d orbitals can distort a crystal far more than it really does."], "caution": "The crystal's structure or ground state is in some doubt; see the notes after the results.", "values": {"refractive_index_at_long_wavelengths": 1.8, "electronic_permittivity": 3.25, "refractive_index_at_589_nm": 1.84, "refractive_index_at_589_nm_by_polarisation": {"along c": 1.81, "along a": 1.86, "along b": 1.86}, "birefringence_at_long_wavelengths": 0.039, "birefringence_at_589_nm": 0.047, "abbe_number": 27, "onset_of_direct_absorption_at_1_per_μm_eV": 3.41, "onset_above_band_gap_eV": 0.12, "onset_of_direct_absorption_at_10_per_μm_eV": 5.35, "direct_absorption_at_589_nm_per_μm": 0, "efficiency_of_an_ideal_solar_cell_0.5_μm_thick_by_direct_absorption_percent": 1.1}, "structure": {"cell": {"a": 6.327, "b": 11.028, "c": 6.84, "beta": 90.1}, "sites": [["K", "2a", 0, 0, 0], ["Co", "2b", 0, 0.6669, 0.5], ["Mo", "2b", 0, 0.3338, 0.5], ["Cl", "4c", 0.1324, 0.5014, 0.706], ["Cl", "4c", 0.1787, 0.8182, 0.7035], ["Cl", "4c", 0.1827, 0.1813, 0.7047]], "relaxed_in": "r²SCAN+U+rVV10 (U = 2.3 eV on Co and 2.7 eV on Mo)", "starting_structure": "a calculated one from the Alexandria database"}, "ground_state": {"method": "r²SCAN+U+rVV10", "program": "dft", "energy_above_hull_meV_per_atom": 13, "magnetic_order": "ferrimagnetic"}, "notes_on_the_results": {"notes": ["Every transition is moved up by 0.44 eV, which makes the least direct gap 3.32 eV, as in HSE06. The band gap in HSE06 is 3.29 eV, and without phonons nothing is absorbed between the two.", "The transition across r²SCAN+U+rVV10's least direct gap, at the zone-boundary point k = (0, 1, 0), is forbidden or nearly so: its Kane energy 2|p|²/m is under 0.01 eV. The first transition at that point whose mean Kane energy is 1 eV or more lies 2.36 eV higher.", "Some polarisation reaches 1 per μm at 3.40 eV, and at 3.55 eV all of them do, a spread of 0.15 eV. The first polarisation lies along b and the last at 26° from c, 90° apart.", "Up to 10 eV, the mean ε₂, smoothed by 0.1 eV, has peaks of 0.17 at 3.5 eV, 3.8 at 6.1 eV and 3.4 at 7.6 eV.", "The remaining notes are on the crystal's structure and ground state.", "The crystal's relaxation began in space group P312 with 9 atoms in the primitive cell, and didn't keep that symmetry.", "The gap in r²SCAN+U+rVV10 may be too narrow, but a U on Mo or W can also open a gap in a crystal that is really a metal."]}, "run_times": {"this_property": ["HSE06 single point with band energies, 2 runs (9 atoms, 36 k-points, bands at 5 k-points, spin-polarised): 57 to 87 s each on 16 vCPUs (Intel Xeon).", "PBEsol+U single point, 2 runs (9 atoms, 12 k-points, spin-polarised): 6 to 13 s each on 4 vCPUs (Intel Xeon).", "PBEsol+U search for the lowest filling of the orbitals (9 atoms, 12 k-points, spin-polarised, light settings): 31 s on 4 vCPUs (Intel Xeon).", "r²SCAN+U+rVV10 single point with independent-particle optics (9 atoms, 192 k-points, 48-point k-mesh for the optics, 95 bands, k·p interpolation between the k-points, spin-polarised): 56 s on 16 vCPUs (Intel Xeon).", "r²SCAN+U+rVV10 single point with independent-particle optics (9 atoms, 192 k-points, 1 k-point for the optics, 30 empty bands, spin-polarised): 98 s on 16 vCPUs (Intel Xeon).", "Together these used 83 vCPU-minutes."]}}